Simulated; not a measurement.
{"formula": "TiTa4Fe5", "space_group": "P4/mmm", "property": "plasma frequency and Fermi velocity", "method": {"name": "r²SCAN", "program": "The DFT code and BoltzTraP2 26.3.1", "known_error": "In our tests on 28 metals, its plasma frequencies missed the measured ones by 13% in the median and were mostly too high, most of all in the magnets Fe and FeSn, at 1.7 and 2.6 times the measured."}, "notes": ["BoltzTraP2 interpolated the bands from 2384 irreducible k-points. The sums over the Fermi surface are at 300 K, without spin–orbit coupling. The plasma frequency is Drude's, unscreened. All electrons are taken to have one mean free path λ, which isn't calculated. Correlations that make electrons heavier are left out.", "These are the figures of the magnetic order that is given, and can change much with that order.", "The remaining notes are on the crystal's structure and ground state.", "r²SCAN puts the magnetic metals Cr, Fe and Co too low in energy beside many of their compounds, so one that has been made can seem unstable, most of all where that element is among its competing phases.", "r²SCAN can give a metal moments that are too large, or that the real one lacks, and can choose the wrong order."], "values": {"plasma_frequency_eV": 4.59, "rms_fermi_velocity_1e5_m_per_s": 4.37, "resistivity_times_mean_free_path_1e-16_ohm_m2": 10.7, "lowest_plasma_frequency_eV": 4.37, "highest_plasma_frequency_eV": 4.7, "resistivity_times_mean_free_path_along_best_axis_1e-16_ohm_m2": 10.2, "resistivity_times_mean_free_path_along_worst_axis_1e-16_ohm_m2": 12.0, "spin_polarisation_of_current_percent": 56}, "structure": {"cell": {"a": 3.046, "c": 15.234}, "sites": [["Ti", "1a", 0, 0, 0], ["Ta", "2g", 0, 0, 0.1965], ["Ta", "2g", 0, 0, 0.3988], ["Fe", "1d", 0.5, 0.5, 0.5], ["Fe", "2h", 0.5, 0.5, 0.0983], ["Fe", "2h", 0.5, 0.5, 0.2983]], "relaxed_in": "r²SCAN", "starting_structure": "a calculated one from the Alexandria database"}, "ground_state": {"method": "r²SCAN", "program": "dft", "energy_above_hull_meV_per_atom": 43, "magnetic_order": "ferrimagnetic"}, "notes_on_the_results": {"notes": ["The plasma frequency is 4.70 eV in the ab plane and 4.37 along c, with a root mean square of 4.59.", "The resistivity times λ is 10.2 × 10⁻¹⁶ Ω m² in the ab plane and 12.0 along c, with a harmonic mean of 10.7.", "The mean plasma frequency is 4.06 eV for the majority spin and 2.15 eV for the minority spin, which add in squares. In these sums the two spins have 0.50 and 0.10 states per eV and atom, with root-mean-square velocities of 4.22 and 5.06 × 10⁵ m/s. With one relaxation time, the current's spin polarisation is 56%, in favour of the majority spin."]}, "run_times": {"this_property": ["r²SCAN single point with band energies, 14 runs (10 atoms, 768 k-points, spin-polarised): from 14 s (bands at 63 k-points) to 42 s (bands at 320 k-points) on 16 vCPUs (AMD EPYC), summing to 6.8 min.", "BoltzTraP2, band interpolation and Boltzmann transport, 5 runs (10 atoms, 18 bands): from 8 s (63 irreducible k-points) to 49 s (2,384 irreducible k-points) on 4 vCPUs (AMD EPYC), summing to 92 s.", "Together these used 1.9 vCPU-hours."]}}